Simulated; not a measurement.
{"formula": "ScZrAu2", "space_group": "P4/mmm", "property": "optical response and colour of a metal", "method": {"name": "r²SCAN", "program": "dft", "known_error": "In our tests on 21 metals, its reflectance near 633 nm missed the measured one by 4 percentage points in the median, but by 19 to 28 in copper, TiN and AuAl₂, and in an earlier test by 38 in VN."}, "notes": ["The spectrum is that of independent particles, without local fields or spin–orbit coupling. The free electrons' damping isn't calculated, but taken as 0.1 eV. The transitions between bands are smeared by 0.1 eV, and their lifetimes, which would smooth peaks and dips, are left out.", "A reflectance is a flat surface's at normal incidence, and the colour is that of its mirror reflection in daylight. They and ε are means over polarisations. The film is free-standing and has that mean ε, and the sunlight is AM1.5G. The sphere is far smaller than the wavelength, and a value for a range is a mean over photon energy. The dip is the lowest clear local minimum from 390 to 750 nm, and its place is only rough.", "r²SCAN puts the filled d bands of Au too high, so any transitions from them begin too low, in a true metal by some tenths of an eV. These are the figures of the magnetic order that is given, and can change much with that order. The plasma energy and colour can be far off if the moments are false.", "The lowest plasmon is taken as the first energy at which ε₁ rises through zero with an ε₂ under 2, or under 5 if that zero is sharp. The strongest peak of energy loss can lie far higher. Over 8 eV ε₁ often grazes zero, so the plasmon can be many eV wide, and another zero could have counted. Its energy hasn't been tested against measurement.", "The remaining notes are on the crystal's structure and ground state.", "r²SCAN can give a metal moments that are too large, or that the real one lacks, and can choose the wrong order."], "caution": "The crystal's structure or ground state is in some doubt; see the notes after the results.", "structure": {"cell": {"a": 3.315, "c": 7.135}, "sites": [["Sc", "1a", 0, 0, 0], ["Zr", "1b", 0, 0, 0.5], ["Au", "2h", 0.5, 0.5, 0.2318]], "relaxed_in": "r²SCAN", "starting_structure": "a calculated one from the Alexandria database"}, "values": {"unscreened_plasma_energy_of_free_electrons_eV": 4.69, "least_unscreened_plasma_energy_over_polarisations_eV": 3.04, "polarisation_of_plasmon_and_onset": "across c", "lowest_plasmon_eV": 12.15, "interband_onset_eV": null, "reflectance_percent": {"450 nm": 30, "550 nm": 44, "633 nm": 55, "650 nm": 57}, "permittivity_at_633_nm": {"ε1": -4.9, "ε2": 9.5}, "dip_in_reflectance": {"wavelength_nm": 440, "reflectance_percent": 30}, "interband_ε2": {"0.5 eV": 73, "0.75 eV": 53, "1 eV": 32, "1.25 eV": 18, "1.5 eV": 13, "2 eV": 8.9, "3 eV": 7.7, "5 eV": 7.4}, "plasmonic_quality_−ε1/ε2_at_633_nm": 0.51, "colour_CIELAB": {"L*": 72, "a*": 4, "b*": 16, "C*": 17}, "sunlight_absorbed_by_an_opaque_piece_percent": 42, "daylight_through_a_10_nm_film_percent": 46, "width_of_hyperbolic_range_eV": 0.0, "absorption_of_a_small_sphere_in_water_um2_per_um3": {"400 to 700 nm": 25, "700 to 1350 nm": 6.8}, "mean_interband_ε2_from_800_to_2500_nm": 35}, "ground_state": {"method": "r²SCAN", "program": "dft", "energy_above_hull_meV_per_atom": 43, "magnetic_order": "ferromagnetic", "kind_of_order_is_decided_in_this_method": false}, "notes_on_the_results": {"notes": ["The free electrons' plasma energy is 4.69 eV (5.3 across c and 3.0 along c). The plasmon is given for light polarised across c, where the crystal conducts best. That polarisation's ε₁ first rises through zero at 2.39 eV, but with an ε₂ of 8.3 that is too damped to count as a plasmon. The lowest zero that is sharp, or has little loss, is the plasmon at 12.15 eV.", "Up to 8 eV, the mean ε₂ of the transitions between bands has local peaks of 73 at 0.5 eV, 8.9 at 4.0 eV and 13 at 5.9 eV. For light polarised across c, the ε₂ of the transitions between bands is already over 1 at 0.3 eV, the lowest energy that is looked at, so no onset is given. A clear window, in which it stays under 1 just above the plasmon, is looked for only where the plasmon lies under 5 eV.", "At 633 nm, depending on the polarisation, it reflects 52% across c and 60% along c, a contrast of 9 points by the unrounded values.", "Between 0.5 and 5 eV, a small sphere of it in water absorbs with its most prominent peak at 2.40 eV, where its cross-section for each volume is 30 μm² per μm³ and ε is −1.3 + 6.0i for the polarisation that absorbs most. The sphere's plasmon needs ε₁ near −3.5 and a small ε₂.", "From 5.88 eV to 6.24 eV, ε₁ is negative for one polarisation and positive for another, and that is the widest of several such stretches. But to count as hyperbolic it has to be larger in size than ε₂ in both, and no such range is 0.05 eV wide. Within that stretch it comes nearest at 6.03 eV, where ε is −1.7 + 12i across c and 2.0 + 14i along c.", "The remaining notes are on the crystal's structure and ground state.", "Another structure of this formula, one built by analogy with a form of ScZrSi₂, in space group Amm2, lies 30 meV per atom below the crystal.", "The magnetic order is undecided, since the lowest states are too close to rank with confidence."]}, "run_times": {"this_property": ["r²SCAN single point with independent-particle optics (4 atoms, 2,700 k-points, 1,350-point k-mesh for the optics, 66 bands, k·p interpolation between the k-points, spin-polarised): 2.2 min on 4 vCPUs (Intel Xeon)."]}}